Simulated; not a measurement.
{"material": "amorphous Sn₇₄In₁₅Zn₁₁ oxide", "family": "amorphous oxide semiconductors", "design": {"base": "Sn", "second": "In", "second_percent": 15, "third": "Zn", "third_percent": 11, "fourth": null, "fourth_percent": 0}, "nominal_atomic_percent": {"In": 5.33, "O": 64.48, "Sn": 26.29, "Zn": 3.91}, "method": "One cell of this glass, which learned potentials quenched from the melt and DFT then relaxed. One cell's values scatter about the glass's. Springs kept the hot anions from pairing. So fast a quench leaves more disorder than a real glass has, and the composition may really crystallise or unmix. VASP then calculated the cells in r²SCAN+rVV10 at one k-point, without spin. A learned potential proposes how the ions follow a strain or a field, and directions in which it slides are pinned. That can leave one cell's modulus a fifth too high. The moduli are Voigt's averages, an upper bound. Neighbours are counted within 1.32 times the cation's usual distance to its three nearest anions, and their means are over the cations. The mean bond length averages each kind of bond's median. The formation energy is from the elements' crystals and molecules, with no correction. The electrons' responses are plain r²SCAN's. The spectrum is of independent electrons on a finer mesh, with the empty bands raised by HSE06's shift. Tauc's line is fitted where α is 30,000 to 200,000 per cm, and no gap is given where it ends well below the cells' lowest transitions. The index is at 633 nm, from ε∞ in a finite field, with that spectrum's dispersion.", "check_against_measurements": {"summary": "Against measurements on dense films and bulk glasses of oxides and oxynitrides, this method's mean error, and its root-mean-square error in a change, were: density 1% low and 5% (45 cases); Young's modulus 18% low and 21% (29 cases); index 1% high and 3% (34 cases); dielectric constant κ 3% low and 37% (76 cases); Tauc gap 13% low and 23% (31 cases, and 1 with no value). Over amorphous materials of all sorts, they were 1% high and 2% for 50 bond lengths, and 1% high and 13% for 53 coordination numbers. No formation energy or thermal conductivity was compared.", "properties": {"density": {"bar": "met", "least_change_taken_as_resolved": "12%"}, "Young's modulus": {"bar": "missed, with an error in a change of 21% (23% among films), against a bar of 11% and 64% for predicting no change", "least_change_taken_as_resolved": "26%"}, "refractive index": {"bar": "missed, with an error in a change of 4.1% among films, against a bar of 3.5% and 19% for predicting no change", "least_change_taken_as_resolved": "7%"}, "dielectric constant κ": {"bar": "missed, with an error in a change of 37% (45% among films), against a bar of 15% and 90% for predicting no change", "least_change_taken_as_resolved": "57%"}, "mean bond length": {"bar": "missed, with an error in a change of 2.7% among films, against a bar of 2% and 22% for predicting no change", "least_change_taken_as_resolved": "4%"}, "mean coordination number": {"bar": "missed, with an error in a change of 13% (15% among films), against a bar of 10% and 69% for predicting no change", "least_change_taken_as_resolved": "17%"}}}, "atoms_in_the_cell": {"In": 6, "O": 65, "Sn": 26, "Zn": 4}, "density_g_per_cm3": 6.671, "youngs_modulus_gpa": 104.991, "mean_coordination": 5.917, "mean_bond_length_angstrom": 2.081, "formation_energy_ev_per_atom": -1.728, "bulk_modulus_gpa": 117.976, "shear_modulus_gpa": 38.837, "failures": [], "structure_from_the_learned_potential": {"cubic_cell_side_angstrom": 10.821, "positions_angstrom": {"In": [[1.942, 9.742, 1.041], [2.633, 0.814, 6.273], [2.339, 6.723, 10.749], [8.196, 5.544, 7.656], [7.886, 0.18, 9.907], [2.222, 4.365, 4.995]], "O": [[6.467, 10.019, 3.448], [3.497, 2.396, 2.015], [4.414, 0.782, 5.197], [8.63, 3.644, 8.494], [3.76, 0.226, 10.709], [9.368, 10.033, 6.846], [6.811, 1.392, 8.458], [3.653, 10.476, 2.654], [9.044, 8.225, 1.727], [2.759, 4.531, 7.059], [9.019, 6.238, 9.577], [6.765, 7.14, 2.837], [9.66, 5.022, 3.538], [8.868, 7.747, 4.587], [8.654, 2.436, 3.017], [3.532, 8.334, 0.517], [2.97, 9.25, 5.461], [6.756, 1.934, 5.544], [6.748, 4.413, 3.386], [6.216, 6.055, 5.182], [5.263, 7.311, 9.197], [7.747, 7.528, 7.215], [6.072, 10.388, 0.627], [1.088, 3.332, 3.527], [2.651, 3.0, 10.056], [8.11, 4.512, 5.728], [0.391, 3.97, 6.238], [3.692, 9.348, 8.394], [4.411, 7.082, 6.799], [1.384, 0.924, 4.676], [10.443, 5.857, 0.805], [2.311, 6.586, 8.646], [4.14, 5.302, 10.054], [6.184, 1.777, 2.589], [5.484, 3.876, 7.331], [1.258, 10.278, 7.096], [2.146, 5.078, 1.149], [6.555, 5.164, 9.097], [10.408, 3.239, 1.091], [5.513, 2.961, 0.168], [1.632, 5.931, 3.683], [0.873, 0.638, 1.755], [0.203, 4.224, 9.003], [1.337, 10.65, 9.915], [9.444, 10.802, 3.678], [0.232, 8.898, 5.067], [8.517, 0.058, 1.109], [8.048, 2.583, 10.769], [0.268, 8.206, 8.036], [4.028, 1.222, 7.829], [4.276, 4.409, 4.447], [7.66, 5.002, 0.776], [10.017, 6.163, 6.83], [9.183, 9.289, 9.719], [4.895, 5.401, 1.572], [1.749, 6.918, 6.112], [6.557, 8.01, 0.311], [9.744, 1.078, 8.956], [9.73, 1.854, 5.999], [5.879, 9.678, 6.065], [4.004, 7.759, 3.667], [6.297, 9.797, 8.763], [0.848, 8.174, 10.759], [1.46, 1.889, 7.774], [1.149, 8.589, 2.629]], "Sn": [[9.653, 8.075, 6.43], [10.689, 10.132, 8.636], [9.86, 1.297, 1.885], [10.544, 0.093, 5.392], [7.221, 9.033, 1.893], [6.136, 3.895, 5.381], [5.09, 6.081, 3.471], [0.957, 5.481, 7.533], [9.777, 7.647, 10.768], [7.189, 3.27, 1.746], [0.467, 4.824, 2.322], [5.918, 8.243, 7.469], [8.024, 6.032, 4.106], [4.613, 9.728, 4.319], [9.49, 4.398, 10.464], [10.408, 2.625, 7.761], [6.053, 6.126, 10.814], [4.86, 9.222, 10.128], [4.249, 5.487, 8.021], [6.688, 3.173, 9.238], [1.957, 7.84, 4.271], [4.778, 0.9, 1.535], [2.625, 1.241, 9.321], [5.727, 0.746, 6.859], [2.311, 8.402, 7.368], [3.667, 3.861, 0.652]], "Zn": [[7.485, 0.95, 3.921], [1.987, 1.652, 2.986], [10.084, 8.83, 3.258], [9.74, 3.511, 4.848]]}}, "structure_relaxed_by_dft": {"cubic_cell_side_angstrom": 10.812, "positions_angstrom": {"In": [[1.945, 9.736, 1.037], [2.627, 0.839, 6.281], [2.337, 6.723, 10.735], [8.184, 5.536, 7.645], [7.885, 0.178, 9.902], [2.217, 4.345, 4.987]], "O": [[6.464, 10.001, 3.454], [3.516, 2.408, 2.031], [4.407, 0.788, 5.205], [8.613, 3.628, 8.473], [3.765, 0.236, 10.691], [9.35, 10.025, 6.84], [6.802, 1.386, 8.461], [3.664, 10.489, 2.642], [9.04, 8.22, 1.724], [2.753, 4.514, 7.051], [8.997, 6.228, 9.567], [6.753, 7.13, 2.821], [9.651, 5.043, 3.52], [8.84, 7.755, 4.583], [8.671, 2.449, 3.039], [3.538, 8.33, 0.511], [2.967, 9.244, 5.453], [6.754, 1.919, 5.557], [6.733, 4.407, 3.389], [6.206, 6.06, 5.188], [5.254, 7.308, 9.187], [7.745, 7.526, 7.215], [6.074, 10.375, 0.62], [1.069, 3.318, 3.523], [2.616, 2.995, 10.076], [8.104, 4.5, 5.719], [0.38, 3.962, 6.227], [3.67, 9.355, 8.39], [4.388, 7.08, 6.787], [1.392, 0.917, 4.671], [10.433, 5.853, 0.801], [2.304, 6.578, 8.634], [4.135, 5.286, 10.04], [6.207, 1.76, 2.59], [5.485, 3.878, 7.329], [1.255, 10.276, 7.085], [2.142, 5.08, 1.153], [6.561, 5.158, 9.108], [10.399, 3.233, 1.087], [5.49, 2.924, 0.164], [1.635, 5.921, 3.678], [0.888, 0.637, 1.755], [0.19, 4.233, 8.993], [1.325, 10.648, 9.916], [9.443, 10.792, 3.671], [0.234, 8.878, 5.063], [8.524, 0.067, 1.108], [8.037, 2.589, 10.761], [0.269, 8.193, 8.026], [4.031, 1.242, 7.841], [4.269, 4.397, 4.453], [7.653, 4.999, 0.789], [10.002, 6.155, 6.814], [9.169, 9.276, 9.708], [4.885, 5.4, 1.571], [1.748, 6.903, 6.099], [6.581, 8.002, 0.294], [9.729, 1.074, 8.942], [9.722, 1.842, 5.983], [5.87, 9.662, 6.052], [4.002, 7.755, 3.662], [6.284, 9.796, 8.728], [0.844, 8.17, 10.751], [1.444, 1.895, 7.776], [1.162, 8.59, 2.626]], "Sn": [[9.641, 8.068, 6.422], [10.679, 10.12, 8.629], [9.867, 1.299, 1.895], [10.543, 0.085, 5.39], [7.216, 9.021, 1.893], [6.136, 3.882, 5.377], [5.082, 6.076, 3.474], [0.95, 5.475, 7.517], [9.764, 7.637, 10.754], [7.204, 3.266, 1.763], [0.466, 4.821, 2.316], [5.915, 8.222, 7.451], [8.014, 6.032, 4.104], [4.604, 9.733, 4.31], [9.478, 4.394, 10.455], [10.379, 2.625, 7.746], [6.053, 6.125, 0.003], [4.854, 9.225, 10.103], [4.227, 5.485, 8.011], [6.673, 3.168, 9.232], [1.957, 7.83, 4.265], [4.793, 0.922, 1.511], [2.612, 1.246, 9.318], [5.72, 0.727, 6.872], [2.313, 8.392, 7.352], [3.658, 3.863, 0.659]], "Zn": [[7.503, 0.936, 3.94], [2.016, 1.637, 2.991], [10.081, 8.817, 3.249], [9.736, 3.5, 4.819]]}}, "run_times": ["melt and quench on the learned potential PET-MAD-S 1.6, 6 runs (99 to 101 atoms): 7,591 to 13,020 s each on 4 vCPUs (AMD EPYC, Intel Xeon).", "r²SCAN+rVV10 relaxation in VASP, 6 runs (99 to 101 atoms): 736 to 3,657 s each on 16 vCPUs (AMD EPYC, Intel Xeon).", "r²SCAN response to a field in VASP, 4 runs (99 to 101 atoms): 1,615 to 2,466 s each on 16 vCPUs (AMD EPYC, Intel Xeon).", "r²SCAN+rVV10 force constants in VASP, 4 runs (99 to 101 atoms): 1,289 to 1,714 s each on 16 vCPUs (AMD EPYC, Intel Xeon).", "r²SCAN+rVV10 elastic constants in VASP, 6 runs (99 to 101 atoms): 2,064 to 4,397 s each on 16 vCPUs (AMD EPYC, Intel Xeon).", "HSE06 levels in VASP, 4 runs (99 to 101 atoms): 211 to 417 s each on 16 vCPUs (AMD EPYC, Intel Xeon).", "r²SCAN optical spectrum in VASP, 4 runs (99 to 101 atoms): 1,364 to 2,102 s each on 16 vCPUs (AMD EPYC, Intel Xeon)."]}